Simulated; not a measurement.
{"formula": "Au8ZnIn2", "space_group": "Immm", "property": "plasma frequency and Fermi velocity", "method": {"name": "r²SCAN", "program": "The DFT code and BoltzTraP2 26.3.1", "known_error": "In our tests on 28 metals, its plasma frequencies missed the measured ones by 13% in the median and were mostly too high, most of all in the magnets Fe and FeSn, at 1.7 and 2.6 times the measured."}, "notes": ["BoltzTraP2 interpolated the bands from 3306 irreducible k-points. The sums over the Fermi surface are at 300 K, without spin–orbit coupling. The plasma frequency is Drude's, unscreened. All electrons are taken to have one mean free path λ, which isn't calculated. Correlations that make electrons heavier are left out."], "caution": "The crystal's structure or ground state is in some doubt; see the notes after the results.", "structure": {"cell": {"a": 4.317, "b": 7.479, "c": 12.824}, "sites": [["Au", "4g", 0, 0.2196, 0], ["Au", "4i", 0, 0, 0.1907], ["Au", "8l", 0, 0.2526, 0.3537], ["Zn", "2b", 0, 0.5, 0.5], ["In", "4j", 0.5, 0, 0.3497]], "relaxed_in": "r²SCAN", "starting_structure": "a calculated one from the Alexandria database"}, "values": {"plasma_frequency_eV": 6.93, "rms_fermi_velocity_1e5_m_per_s": 11.3, "resistivity_times_mean_free_path_1e-16_ohm_m2": 12.0, "lowest_plasma_frequency_eV": 5.94, "highest_plasma_frequency_eV": 7.74, "resistivity_times_mean_free_path_along_best_axis_1e-16_ohm_m2": 9.81, "resistivity_times_mean_free_path_along_worst_axis_1e-16_ohm_m2": 15.4}, "ground_state": {"method": "r²SCAN", "program": "dft", "energy_above_hull_meV_per_atom": 16, "magnetic_order": "none"}, "notes_on_the_results": {"notes": ["The plasma frequency is 7.74 eV along a, 6.99 along b and 5.94 along c, with a root mean square of 6.93. On their own k-mesh, these sums have 0.27 states per eV and atom at the Fermi level.", "The resistivity times λ is 9.81 × 10⁻¹⁶ Ω m² along a, 11.9 along b and 15.4 along c, with a harmonic mean of 12.0.", "The remaining notes are on the crystal's structure and ground state.", "The crystal's relaxation moved far from the starting structure."]}, "run_times": {"this_property": ["r²SCAN single point with band energies, 13 runs (11 atoms, 243 k-points): from 10 s (bands at 77 k-points) to 37 s (bands at 826 k-points) on 16 vCPUs, summing to 5.9 min.", "BoltzTraP2, band interpolation and Boltzmann transport, 4 runs (11 atoms, 6 bands): from 8 s (188 irreducible k-points) to 16 s (77 irreducible k-points) on 4 vCPUs (AMD EPYC), summing to 46 s.", "BoltzTraP2, band interpolation and Boltzmann transport (11 atoms, 6 bands, 3,306 irreducible k-points): 58 s on 32 vCPUs (AMD EPYC).", "Together these used 2.1 vCPU-hours."]}}